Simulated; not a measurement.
{"formula": "Ba3Ta2O8", "space_group": "R-3m", "property": "Seebeck coefficient against doping and temperature", "of": {"carriers": "holes"}, "method": {"name": "Boltzmann equation at a constant relaxation time, on HSE06's bands with spin–orbit coupling, as our own script fitted them to its levels and r²SCAN's", "program": "The DFT code and BoltzTraP2 26.3.1", "known_error": "In our only tests with gaps over 1 eV in r²SCAN, on three oxides and TiCoSb, whose gaps reach 2.2 eV, it fell short of all 14 measured coefficients, typically by a third."}, "notes": ["BoltzTraP2 interpolated the bands from 91 k-points that symmetry leaves distinct, and misses further points near the edges by about 2 meV.", "Each mass is that of one parabolic band with as many holes and the same conductivity or Seebeck coefficient.", "The values without an axis are for grains of all orientations side by side.", "While one sign of carrier conducts, the coefficient depends on how the relaxation time changes with energy, and not on its length. The second set of values has scattering in proportion to the density of states, which in doped crystals missed measurements by more, nearly always falling short, and sometimes had the wrong sign.", "Doping only moves the Fermi level in the static crystal's bands, which is crude at 10²¹ per cm³. Phonon drag and polarons are left out, and whether the crystal can be so doped or so heated isn't calculated.", "The remaining notes are on the crystal's structure and ground state.", "In a wide-gap oxide of Ti, V, Nb, Ta, Mo or W, the gap in r²SCAN is typically 0 to 15% below the measured edge of absorption, by our tests."], "caution": "Some of these results are doubtful; see the notes after them.", "values": {"net_doping_per_cm3": [1e+18, 1e+19, 1e+20, 1e+21], "seebeck_coefficient_microvolt_per_K": {"300 K": [781, 582, 384, 189], "600 K": [834, 636, 438, 239], "900 K": [865, 667, 468, 270]}, "seebeck_coefficient_with_scattering_by_density_of_states_microvolt_per_K": {"300 K": [746, 548, 350, 159], "600 K": [810, 612, 414, 216], "900 K": [848, 650, 451, 253]}, "seebeck_coefficient_by_axis_microvolt_per_K": {"a": {"300 K": [772, 574, 375, 181], "600 K": [832, 634, 435, 237], "900 K": [867, 668, 470, 272]}, "c": {"300 K": [793, 595, 396, 199], "600 K": [838, 639, 441, 241], "900 K": [863, 665, 466, 267]}}, "conductivity_over_relaxation_time_1e18_per_ohm_m_s": {"300 K": [0.0061, 0.061, 0.61, 5.7], "600 K": [0.0041, 0.041, 0.41, 3.8], "900 K": [0.0029, 0.029, 0.29, 2.8]}, "conductivity_over_relaxation_time_by_axis_1e18_per_ohm_m_s": {"a": {"300 K": [0.0054, 0.054, 0.53, 4.8], "600 K": [0.0034, 0.034, 0.34, 3.2], "900 K": [0.0024, 0.024, 0.24, 2.3]}, "c": {"300 K": [0.0076, 0.076, 0.75, 7.3], "600 K": [0.0054, 0.054, 0.53, 5.1], "900 K": [0.0038, 0.038, 0.38, 3.6]}}, "fermi_level_below_the_valence_band_top_eV": {"300 K": [-0.18, -0.12, -0.06, 0.01], "600 K": [-0.41, -0.29, -0.17, -0.05], "900 K": [-0.66, -0.49, -0.31, -0.12]}, "conductivity_mass_in_electron_masses": {"300 K": [4.6, 4.6, 4.6, 5.0], "600 K": [6.9, 6.9, 6.9, 7.3], "900 K": [9.7, 9.7, 9.8, 10]}, "seebeck_mass_in_electron_masses": {"300 K": [9.2, 9.2, 9.2, 8.7], "600 K": [7.0, 7.0, 7.0, 6.7], "900 K": [5.9, 5.9, 5.9, 5.7]}, "highest_power_factor_over_relaxation_time_1e10_W_per_m_K2_s": {"300 K": 20, "600 K": 22, "900 K": 20}, "doping_at_that_power_factor_per_cm3": {"300 K": 1e+21, "600 K": 1e+21, "900 K": 1e+21}, "seebeck_coefficient_at_that_power_factor_microvolt_per_K": {"300 K": 189, "600 K": 239, "900 K": 270}, "gap_of_these_bands_eV": 6.06}, "structure": {"cell": {"a": 6.073, "c": 21.344}, "sites": [["Ba", "3a", 0, 0, 0], ["Ba", "6c", 0, 0, 0.199], ["Ta", "6c", 0, 0, 0.4055], ["O", "6c", 0, 0, 0.3193], ["O", "18h", 0.1662, 0.8338, 0.5656]], "relaxed_in": "r²SCAN", "starting_structure": "a calculated one, made by putting other elements into a structure from the Materials Project or the Crystallography Open Database and relaxing it with the learned potential PET-OMat"}, "ground_state": {"method": "r²SCAN", "program": "dft", "energy_above_hull_meV_per_atom": 51, "magnetic_order": "none"}, "notes_on_the_results": {"notes": ["The bands are r²SCAN's, corrected by a fit to HSE06's own levels at 35 k-points. Near the edges the fit misses a point that is left out of it by about 4 meV, on average.", "The bands have a gap of 6.06 eV, against a gap of 5.21 eV in r²SCAN with spin–orbit coupling.", "Within 0.3 eV of their top, the valence bands have maxima at the zone-boundary point k = (0, 0, 1.5) (one valley), at the zone-boundary point k = (0, 0, 1.5) (one valley, 0.03 eV lower), at Γ (one valley, 0.06 eV lower), at the zone-boundary point k = (0, 0.5, 1) (3 valleys, 0.07 eV lower) and further off at other points. Here k is in the reciprocal axes of the conventional cell. Valleys with a barrier of under 15 meV between them count as one.", "The highest power factor is sought among the dopings of 10¹⁷ to 10²¹ per cm³ that give the coefficient the carriers' own sign, and leave the Fermi level within 0.5 eV of the gap. At 300, 600 and 900 K it is still rising at one of those limits."]}, "run_times": {"this_property": ["r²SCAN+SOC single point with band energies, 5 runs (13 atoms, 50 k-points): from 8 s (bands at 5 k-points) to 23 s (bands at 75 k-points) on 16 vCPUs (AMD EPYC), summing to 69 s.", "Gaussian-process model of a hybrid's correction to the bands, 3 runs: 1 to 2 s each on 4 vCPUs (AMD EPYC), summing to 5 s.", "HSE06+SOC single point with band energies, 2 runs (13 atoms, 25 k-points, light settings): 1.9 min (bands at 12 k-points) and 2.1 min (bands at 18 k-points) on 16 vCPUs (AMD EPYC).", "BoltzTraP2, band interpolation and Boltzmann transport (13 atoms, 14 bands, 91 irreducible k-points): 7 s on 4 vCPUs (AMD EPYC).", "BoltzTraP2, band interpolation and search for valleys (13 atoms, 14 bands, 91 irreducible k-points): 4 s on 4 vCPUs (AMD EPYC).", "Together these used 82 vCPU-minutes."]}}